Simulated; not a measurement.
{"formula": "GaRhF6", "space_group": "C2/m", "property": "refractive index and optical absorption", "method": {"name": "r²SCAN+rVV10 by independent particles, moved to HSE06's gap, without excitons, local fields, phonons or spin–orbit coupling", "program": "dft", "known_error": "In our tests on 54 crystals with direct gaps over 1.2 eV, it missed the refractive index measured below the gap by 3% on average, while Abbe numbers were about a quarter too high, and absorption near the edge was often only half the measured."}, "notes": ["Local fields would lower the index and the absorption most for light polarised perpendicular to its layers. In our tests on four layered semiconductors, that index less the one within the layers was 0.2 to 0.6 too high, so a large birefringence may be half the real one, and a small one many times too small or of the wrong sign.", "If this gap lies between the filled and the empty d levels of Rh, excitations within that shell can absorb light far below it.", "The onsets share the error of HSE06's gap. In our tests on 13 compounds of Ru, Rh or Os without moments, to which it gave under 2.3 eV, HSE06's gap was always wider than the measured one, by 0.35 eV on average.", "Coordinates of k are in the reciprocal axes of the conventional cell.", "The remaining notes are on the crystal's structure and ground state.", "In our tests on compounds of Rh, Ir, Pd, Pt or Au with oxygen or a halogen, the gap in r²SCAN+rVV10 was typically 30 to 50% narrower than HSE06's, which may itself be too wide."], "values": {"refractive_index_at_long_wavelengths": 1.65, "electronic_permittivity": 2.71, "refractive_index_at_589_nm": 1.67, "refractive_index_at_589_nm_by_polarisation": {"along b": 1.6, "at 38° from c": 1.67, "at 52° from a": 1.73}, "birefringence_at_long_wavelengths": 0.125, "birefringence_at_589_nm": 0.136, "abbe_number": 42, "onset_of_direct_absorption_at_1_per_μm_eV": 4.37, "onset_above_band_gap_eV": 0.25, "onset_of_direct_absorption_at_10_per_μm_eV": 4.79, "direct_absorption_at_589_nm_per_μm": 0, "efficiency_of_an_ideal_solar_cell_0.5_μm_thick_by_direct_absorption_percent": 0.0}, "structure": {"cell": {"a": 4.878, "b": 8.203, "c": 4.873, "beta": 104.24}, "sites": [["Ga", "2a", 0, 0, 0], ["Rh", "2d", 0, 0.5, 0.5], ["F", "4i", 0.2472, 0, 0.7594], ["F", "8j", 0.2392, 0.1514, 0.2431]], "relaxed_in": "r²SCAN+rVV10", "starting_structure": "a calculated one from the Alexandria database"}, "ground_state": {"method": "r²SCAN+rVV10", "program": "dft", "energy_above_hull_meV_per_atom": 87, "magnetic_order": "none"}, "notes_on_the_results": {"notes": ["Every transition is moved up by 1.87 eV, which makes the least direct gap 4.20 eV, as in HSE06. The band gap in HSE06 is 4.12 eV, and without phonons nothing is absorbed between the two.", "The transition across r²SCAN+rVV10's least direct gap, at a point near k = (0.46, 0.07, −0.48), is forbidden or nearly so: its Kane energy 2|p|²/m is under 0.01 eV. No transition at that point up to 3.0 eV higher has a mean Kane energy of 1 eV.", "The polarisations' onsets lie close together: their spread, from where one reaches 1 per μm to where all do, is 0.07 eV.", "Up to 11 eV, the mean ε₂, smoothed by 0.1 eV, has peaks of 1.3 at 4.9 eV, 4.9 at 8.3 eV, 5.6 at 9.0 eV and 1.3 at 10.7 eV."]}, "run_times": {"this_property": ["HSE06 single point with band energies (8 atoms, 5×5×5 k-mesh, bands at 12 k-points): 12 s on 16 vCPUs (AMD EPYC).", "r²SCAN+rVV10 single point with independent-particle optics (8 atoms, 192 k-points, 96-point k-mesh for the optics, 64 bands, k·p interpolation between the k-points): 43 s on 4 vCPUs (AMD EPYC).", "r²SCAN+rVV10 single point with independent-particle optics (8 atoms, 192 k-points, 1 k-point for the optics, 17 empty bands): 15 s on 4 vCPUs (AMD EPYC).", "Together these used 7.1 vCPU-minutes."]}}